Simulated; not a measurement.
{"material": "Mo(110) on LiYF₄(112) (scheelite structure)", "family": "metal films on oxides and halides", "design": {"metal": "Mo(110)", "substrate": "LiYF4(112)"}, "interface": "Mo(110) on LiYF₄(112) (scheelite structure)", "metal_structure": "bcc", "model": "A clean film on a clean face, at 0 K. It is strained to a common cell with at least six of its atoms to a layer, and never to a smaller one or a multiple of that, even where the two lattices match, so it usually meets the face at many different sites. The work of adhesion is the work to part them, or twice the metal's surface energy if that is less. The contact angle follows from it by the Young–Dupré equation.", "method": "r²SCAN+rVV10 with PAW at 450 eV, in the DFT code. The learned potential PET-MAD searched for the face's reconstruction and the film's placing, and DFT relaxed the lowest that it found, with the ceramic's lower half held and the film's outer layers rigid. There is no dipole correction. Each material's crystal and surface energy, and an insulator's band edges, were calculated once beforehand, and aren't among this design's timed runs.", "check_against_measurements": {"summary": "The work of adhesion was compared with published wetting, mostly read at second hand (Harding 1970, Ogino 1973, Li 1992, Gladkikh 2015, and others). Nearly all is of liquid drops, whose works were divided by 0.78, the median ratio of the liquids' measured tensions to the calculated surface energies. On 46 pairs, changes were 0.73 J/m² off, against 0.84 for predicting none, but changes of substrate alone were no better than predicting none, and Fe, Co and Ni on silica came out about 1 J/m² too low. So the least change is supported only for a change of metal. A single contact angle, fitted to all pairs, does better, at 0.60. Pairs that reacted in the laboratory were left out, though some are allowed here, such as Ti on MgO. The angle was not scored, and the height and the barrier are unchecked. Three pairs that were found later, on Y₂O₃ and BaTiO₃, were missed by 0.4 to 0.6 J/m², and leave those figures nearly as they are. Only 16 of the listed crystals were compared, so the rest are unchecked, as are films of Sb, Bi and compounds.", "properties": {"work of adhesion": {"bar": "missed, with an error in a change of 0.73 J/m² where at most 0.45 was allowed, and 73% of signs right where 80% were needed", "least_change_taken_as_resolved": "0.8 J/m²"}}, "failed": {"a work of adhesion's change between two substrates": "an error in a change of 0.68 J/m², against a bar of 0.45 and 0.60 for predicting no change"}}, "work_of_adhesion_J_per_m2": 0.63, "work_to_part_J_per_m2": 0.63, "work_to_part_before_sides_relax_J_per_m2": 1.03, "work_to_part_by_PET_MAD_J_per_m2": 0.23, "given_back_as_sides_relax_J_per_m2": {"film": 0.13, "ceramic": 0.26}, "contact_angle_degrees": 144, "metal_surface_energy_J_per_m2": 3.37, "ceramic_surface_energy_mean_of_both_faces_J_per_m2": 0.75, "first_layer_above_highest_ceramic_atom_angstrom": 2.02, "first_layer_to_nearest_ceramic_atom": {"Mo–F": {"least_angstrom": 2.21, "mean_angstrom": 2.8, "film_atoms": 14, "film_atoms_near_the_least": 6, "near_means_within_angstrom": 0.35}, "Mo–Li": {"least_angstrom": 3.29, "mean_angstrom": 3.84, "film_atoms": 14, "film_atoms_near_the_least": 8, "near_means_within_angstrom": 0.35}, "Mo–Y": {"least_angstrom": 3.35, "mean_angstrom": 3.78, "film_atoms": 14, "film_atoms_near_the_least": 6, "near_means_within_angstrom": 0.35}}, "in_the_top_angstrom_of_a_cell_of_the_bare_face": "4 F", "area_angstrom2": 93.8, "film_principal_strains": [0.0308, -0.0693], "angle_as_laid_between_film_shortest_in_plane_bond_and_face_shortest_repeat_degrees": 34.0, "k_mesh": [3, 3, 1], "electron_barrier_with_HSE06_edges_eV": 3.84, "ceramic_HSE06_gap_on_its_mesh_eV": 10.41, "barrier_range_over_the_middle_atoms_eV": 0.51, "barrier_definition": "The bulk's HSE06 conduction edge, lined up on the electrostatic potential at the slab's middle atoms, less the slab's r²SCAN+rVV10 Fermi level. The range is the span of those atoms' line-ups. That span is between single sites of a thin, relaxed slab, and isn't the mean's error. In 173 test designs the innermost atoms alone moved the mean by at most about 0.25 eV.", "bulk_HSE06_and_r2SCAN_edges_seconds_on_16_CPUs": 134, "crystals": ["LiYF₄ is indexed in I41/a, with a = 5.135 Å, c = 10.692 Å, as DFT relaxed it. It started from the Crystallography Open Database's entry 2001129, which PET-MAD relaxed first."], "structure_relaxed_by_PET_MAD": {"cell_angstrom": [[-7.261, 6.462, 0.0], [-7.261, -6.462, 0.0], [0.0, 0.0, 28.092]], "elements": ["F", "F", "F", "F", "F", "F", "F", "F", "Li", "Li", "Li", "Li", "Y", "Y", "Y", "Y", "F", "F", "F", "F", "F", "F", "F", "F", "F", "F", "F", "F", "F", "F", "F", "F", "Li", "Li", "Li", "Li", "Y", "Y", "Y", "Y", "F", "F", "F", "F", "F", "F", "F", "F", "F", "F", "F", "F", "F", "F", "F", "F", "Li", "Li", "Li", "Li", "Y", "Y", "Y", "Y", "F", "F", "F", "F", "F", "F", "F", "F", "Mo", "Mo", "Mo", "Mo", "Mo", "Mo", "Mo", "Mo", "Mo", "Mo", "Mo", "Mo", "Mo", "Mo", "Mo", "Mo", "Mo", "Mo", "Mo", "Mo", "Mo", "Mo", "Mo", "Mo", "Mo", "Mo", "Mo", "Mo", "Mo", "Mo", "Mo", "Mo", "Mo", "Mo", "Mo", "Mo", "Mo", "Mo", "Mo", "Mo", "Mo", "Mo", "Mo", "Mo", "Mo", "Mo", "Mo", "Mo", "Mo", "Mo", "Mo", "Mo", "Mo", "Mo", "Mo", "Mo"], "positions_angstrom": [[-1.198, 0.809, 5.5], [-8.459, 0.809, 5.5], [-5.635, 1.029, 5.938], [-12.896, 1.029, 5.938], [-10.982, -1.295, 5.834], [-3.721, -1.295, 5.834], [-7.106, 4.51, 6.214], [-7.106, -1.952, 6.214], [-12.624, -0.77, 6.499], [-5.363, -0.77, 6.499], [-3.734, 2.269, 6.659], [-10.995, 2.269, 6.659], [-9.093, -0.933, 6.69], [-1.832, -0.933, 6.69], [-7.234, -4.217, 6.705], [-7.234, 2.245, 6.705], [-9.295, -3.234, 6.669], [-9.295, 3.228, 6.669], [-5.236, 2.961, 7.533], [-5.236, -3.502, 7.533], [-3.098, 0.779, 7.56], [-10.359, 0.779, 7.56], [-7.612, -6.054, 7.892], [-7.612, 0.409, 7.892], [-12.287, -1.01, 8.483], [-5.026, -1.01, 8.483], [-9.491, -1.293, 8.842], [-2.23, -1.293, 8.842], [-7.491, -3.393, 8.804], [-7.491, 3.07, 8.804], [-3.422, 2.619, 9.544], [-10.683, 2.619, 9.544], [-9.077, -2.888, 9.684], [-9.077, 3.574, 9.684], [-7.261, -6.119, 9.683], [-7.261, 0.343, 9.683], [-5.446, 3.574, 9.684], [-5.446, -2.888, 9.684], [-3.631, 0.343, 9.683], [-10.892, 0.343, 9.683], [-5.666, 1.316, 9.852], [-12.909, 1.288, 9.888], [-1.641, 0.844, 10.576], [-8.831, 0.78, 10.611], [-6.862, 5.193, 10.55], [-6.829, -1.295, 10.598], [-11.307, -1.49, 10.893], [-4.056, -1.547, 10.89], [-8.68, -3.059, 11.572], [-8.716, 3.385, 11.593], [-5.86, 3.23, 11.879], [-5.906, -3.412, 11.879], [-3.945, 1.019, 11.89], [-11.021, 1.14, 11.912], [-6.931, 0.51, 12.682], [-7.175, -5.804, 12.589], [-5.412, 1.7, 12.822], [-12.707, 1.304, 12.676], [-10.905, -1.687, 12.711], [-3.462, -1.946, 12.618], [-9.237, -4.931, 12.723], [-8.999, 1.469, 12.743], [-7.141, -1.754, 12.732], [-7.205, 4.862, 12.713], [-9.215, -0.79, 12.943], [-2.021, -0.763, 12.772], [-12.45, -0.794, 13.369], [-5.024, -1.606, 13.578], [-3.479, 3.106, 13.533], [-10.215, 3.044, 13.877], [-7.934, -3.531, 13.914], [-7.547, 2.911, 13.805], [-11.496, -3.356, 15.746], [-14.004, -2.884, 15.821], [-9.887, -0.925, 15.891], [-12.571, -0.599, 15.7], [-15.146, -0.136, 15.907], [-17.681, 0.421, 15.972], [-12.983, -5.606, 15.99], [-8.357, 1.291, 16.051], [-11.01, 1.874, 15.834], [-13.49, 2.22, 15.945], [-8.866, -3.796, 15.936], [-16.658, -2.347, 15.879], [-12.164, 4.605, 15.713], [-7.348, -1.438, 16.09], [-10.947, -4.671, 18.106], [-13.524, -4.195, 18.104], [-9.432, -2.392, 18.087], [-11.997, -1.915, 18.032], [-14.573, -1.451, 18.062], [-17.208, -1.011, 18.073], [-5.247, -0.541, 18.116], [-7.854, -0.059, 18.152], [-10.471, 0.376, 18.046], [-13.026, 0.842, 18.043], [-15.618, 1.318, 18.097], [-8.884, 2.721, 18.081], [-11.472, 3.154, 18.064], [-14.05, 3.613, 18.133], [-11.478, -3.304, 20.369], [-14.071, -2.843, 20.369], [-9.922, -0.996, 20.369], [-12.515, -0.535, 20.369], [-15.109, -0.073, 20.369], [-17.702, 0.388, 20.369], [-13.034, -5.612, 20.369], [-8.366, 1.312, 20.369], [-10.959, 1.773, 20.369], [-13.553, 2.235, 20.369], [-8.885, -3.766, 20.369], [-16.665, -2.381, 20.369], [-11.997, 4.543, 20.369], [-7.329, -1.458, 20.369], [-10.959, -4.689, 22.592], [-13.553, -4.228, 22.592], [-9.403, -2.381, 22.592], [-11.997, -1.92, 22.592], [-14.59, -1.458, 22.592], [-17.183, -0.996, 22.592], [-5.254, -0.535, 22.592], [-7.847, -0.073, 22.592], [-10.441, 0.388, 22.592], [-13.034, 0.85, 22.592], [-15.627, 1.311, 22.592], [-8.885, 2.696, 22.592], [-11.478, 3.158, 22.592], [-14.071, 3.619, 22.592]]}, "structure_relaxed_by_DFT": {"cell_angstrom": [[-7.261, 6.462, 0.0], [-7.261, -6.462, 0.0], [0.0, 0.0, 28.092]], "elements": ["F", "F", "F", "F", "F", "F", "F", "F", "Li", "Li", "Li", "Li", "Y", "Y", "Y", "Y", "F", "F", "F", "F", "F", "F", "F", "F", "F", "F", "F", "F", "F", "F", "F", "F", "Li", "Li", "Li", "Li", "Y", "Y", "Y", "Y", "F", "F", "F", "F", "F", "F", "F", "F", "F", "F", "F", "F", "F", "F", "F", "F", "Li", "Li", "Li", "Li", "Y", "Y", "Y", "Y", "F", "F", "F", "F", "F", "F", "F", "F", "Mo", "Mo", "Mo", "Mo", "Mo", "Mo", "Mo", "Mo", "Mo", "Mo", "Mo", "Mo", "Mo", "Mo", "Mo", "Mo", "Mo", "Mo", "Mo", "Mo", "Mo", "Mo", "Mo", "Mo", "Mo", "Mo", "Mo", "Mo", "Mo", "Mo", "Mo", "Mo", "Mo", "Mo", "Mo", "Mo", "Mo", "Mo", "Mo", "Mo", "Mo", "Mo", "Mo", "Mo", "Mo", "Mo", "Mo", "Mo", "Mo", "Mo", "Mo", "Mo", "Mo", "Mo", "Mo", "Mo"], "positions_angstrom": [[-1.198, 0.809, 5.5], [-8.459, 0.809, 5.5], [-5.635, 1.029, 5.938], [-12.896, 1.029, 5.938], [-10.982, -1.295, 5.834], [-3.721, -1.295, 5.834], [-7.106, 4.51, 6.214], [-7.106, -1.952, 6.214], [-12.624, -0.77, 6.499], [-5.363, -0.77, 6.499], [-3.734, 2.269, 6.659], [-10.995, 2.269, 6.659], [-9.093, -0.933, 6.69], [-1.832, -0.933, 6.69], [-7.234, -4.217, 6.705], [-7.234, 2.245, 6.705], [-9.295, -3.234, 6.669], [-9.295, 3.228, 6.669], [-5.236, 2.961, 7.533], [-5.236, -3.502, 7.533], [-3.098, 0.779, 7.56], [-10.359, 0.779, 7.56], [-7.612, -6.054, 7.892], [-7.612, 0.409, 7.892], [-12.287, -1.01, 8.483], [-5.026, -1.01, 8.483], [-9.491, -1.293, 8.842], [-2.23, -1.293, 8.842], [-7.491, -3.393, 8.804], [-7.491, 3.07, 8.804], [-3.422, 2.619, 9.544], [-10.683, 2.619, 9.544], [-9.077, -2.888, 9.684], [-9.077, 3.574, 9.684], [-7.261, -6.119, 9.683], [-7.261, 0.343, 9.683], [-5.446, 3.574, 9.684], [-5.446, -2.888, 9.684], [-3.631, 0.343, 9.683], [-10.892, 0.343, 9.683], [-5.663, 1.321, 9.795], [-12.908, 1.294, 9.83], [-1.644, 0.849, 10.509], [-8.835, 0.823, 10.528], [-6.861, 5.193, 10.504], [-6.817, -1.296, 10.564], [-11.31, -1.496, 10.866], [-4.039, -1.546, 10.858], [-8.644, -3.083, 11.53], [-8.694, 3.393, 11.551], [-5.865, 3.238, 11.844], [-5.875, -3.4, 11.853], [-3.946, 1.022, 11.84], [-11.016, 1.109, 11.874], [-6.902, 0.547, 12.577], [-7.174, -5.786, 12.492], [-5.382, 1.731, 12.809], [-12.695, 1.332, 12.692], [-10.908, -1.642, 12.694], [-3.441, -1.963, 12.595], [-9.235, -4.916, 12.669], [-8.971, 1.466, 12.699], [-7.116, -1.733, 12.738], [-7.213, 4.883, 12.674], [-9.192, -0.79, 12.782], [-2.025, -0.746, 12.709], [-12.476, -0.77, 13.336], [-4.993, -1.587, 13.525], [-3.539, 3.101, 13.455], [-10.238, 2.988, 13.772], [-7.894, -3.571, 13.872], [-7.523, 2.953, 13.774], [-11.465, -3.325, 15.718], [-14.014, -2.88, 15.837], [-9.919, -0.944, 15.914], [-12.541, -0.552, 15.708], [-15.114, -0.095, 15.934], [-17.651, 0.412, 15.945], [-12.976, -5.605, 15.964], [-8.36, 1.286, 16.05], [-10.989, 1.855, 15.812], [-13.53, 2.263, 15.927], [-8.877, -3.766, 15.933], [-16.685, -2.388, 15.952], [-12.157, 4.595, 15.716], [-7.344, -1.402, 16.061], [-10.942, -4.658, 18.078], [-13.513, -4.212, 18.088], [-9.427, -2.363, 18.092], [-12.008, -1.915, 18.018], [-14.579, -1.452, 18.07], [-17.195, -0.982, 18.08], [-5.247, -0.536, 18.101], [-7.857, -0.052, 18.148], [-10.46, 0.403, 18.064], [-13.016, 0.839, 18.039], [-15.625, 1.327, 18.102], [-8.891, 2.727, 18.097], [-11.497, 3.164, 18.057], [-14.062, 3.614, 18.125], [-11.476, -3.294, 20.345], [-14.07, -2.832, 20.345], [-9.92, -0.986, 20.345], [-12.514, -0.524, 20.345], [-15.107, -0.062, 20.345], [-17.7, 0.399, 20.345], [-13.032, -5.602, 20.345], [-8.364, 1.322, 20.345], [-10.958, 1.784, 20.345], [-13.551, 2.246, 20.345], [-8.883, -3.755, 20.345], [-16.663, -2.37, 20.345], [-11.995, 4.554, 20.345], [-7.327, -1.447, 20.345], [-10.958, -4.678, 22.568], [-13.551, -4.217, 22.568], [-9.402, -2.37, 22.568], [-11.995, -1.909, 22.568], [-14.588, -1.447, 22.568], [-17.182, -0.986, 22.568], [-5.253, -0.524, 22.568], [-7.846, -0.062, 22.568], [-10.439, 0.399, 22.568], [-13.032, 0.861, 22.568], [-15.626, 1.322, 22.568], [-8.883, 2.707, 22.568], [-11.476, 3.169, 22.568], [-14.07, 3.63, 22.568]]}, "run_times": ["search of a film's placings with PET-MAD (128 atoms): 129 s on 16 vCPUs (AMD EPYC).", "r²SCAN+rVV10 relaxation of a slab, 5 runs (56 to 128 atoms): 38 to 456 s each on 16 vCPUs (AMD EPYC).", "r²SCAN+rVV10 levels of a slab (128 atoms): 114 s on 16 vCPUs (Intel Xeon)."]}